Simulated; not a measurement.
{"formula": "Zr3GaO", "space_group": "Cmcm", "property": "surface energy and work function", "of": {"face": "(1 0 0)", "termination": "Zr3GaO, with Zr3GaO at 1.74 Å beneath it as cut"}, "method": {"name": "r²SCAN on a slab", "program": "dft", "known_error": "In our r²SCAN tests, work functions were 0.2 eV too low on average and up to 0.7 (37 faces of 16 crystals), and five elements' mean surface energies within 21% of measurement; compounds' are untested."}, "notes": ["The surface stress is rough: in our test on one face of a metal, it went from 0.8 to 1.9 N/m with the mesh and the thickness.", "The cut breaks 32.9 Zr–Zr (3.23 to 3.48 Å), 12.3 Zr–Ga (2.77 to 2.81 Å) and 8.2 Zr–O (2.32 Å) bonds per nm², for the two new faces together.", "The slab is bare and stoichiometric. A learned potential (PET-OMat) chose its cut and starting positions, from which r²SCAN relaxed it. A reconstruction may have been missed, and no other thickness was tried."], "values": {"surface_energy_J_per_m2": 1.98, "work_function_eV": 3.23, "tensile_surface_stress_averaged_over_directions_N_per_m": 1.4, "outer_atoms_move_out_from_slab_middle_A": {"O": -0.28, "Zr": -0.15, "Ga": 0.14}}, "structure": {"cell": {"a": 3.482, "b": 11.176, "c": 8.711}, "sites": [["Zr", "4c", 0, 0.0546, 0.25], ["Zr", "8f", 0, 0.368, 0.0502], ["Ga", "4c", 0, 0.7471, 0.25], ["O", "4a", 0, 0, 0]], "relaxed_in": "r²SCAN", "starting_structure": "a calculated one from the Alexandria database", "slab": {"atoms": 70, "thickness_A": 12.2, "surface_cell": {"a": 8.71, "b": 11.18, "gamma": 90.0}}}, "ground_state": {"method": "r²SCAN", "program": "dft", "energy_above_hull_meV_per_atom": 0, "magnetic_order": "none"}, "run_times": {"this_property": ["The learned potential PET-OMat, first guess at the structure, which DFT may not use (10 atoms): 7 s on 4 vCPUs (Intel Xeon).", "The learned potential PET-OMat, screening and relaxations of candidate slabs, 3 runs (at most 112 atoms): from 27 s (1 face) to 3.5 min (13 faces) on 16 vCPUs (AMD EPYC), summing to 4.6 min.", "r²SCAN relaxation in a fixed cell, 2 runs (cell with vacuum): 53 s (50 atoms, 25 k-points, 7 steps) and 2.0 min (20 atoms, 121 k-points, 5 steps) on 16 vCPUs.", "r²SCAN single point (50 atoms, 56 k-points, cell with vacuum): 51 s on 16 vCPUs (AMD EPYC).", "r²SCAN single point, 3 runs: from 55 s (10 atoms, 1,456 k-points) to 5.8 min (20 atoms, 256 k-points, cell with vacuum) on 4 vCPUs (Intel Xeon), summing to 7.8 min.", "r²SCAN relaxation in a fixed cell (70 atoms, 20 k-points, cell with vacuum, 7 steps): 91 s on 16 vCPUs (AMD EPYC).", "r²SCAN single point, 2 runs: 54 s (70 atoms, 35 k-points, cell with vacuum) and 54 s (10 atoms, 1,330 k-points) on 16 vCPUs (AMD EPYC).", "Together these used 3.6 vCPU-hours.", "These runs were for 3 cuts of its faces together."]}}